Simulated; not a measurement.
{"formula": "Pr6Fe13Hg", "space_group": "I4/mcm", "property": "relaxed structure and formation energy", "method": {"name": "r²SCAN", "program": "our DFT code", "known_error": "On magnetic metals in our tests, it missed measured formation enthalpies by 0.08 eV per atom and volumes by 2% on average. Its competing phases and elements may have used any of our builds. Put on one zero, their energies agreed within 0.13 meV per atom in nine of ten, but about one magnetic run in fifty ended in another state."}, "notes": ["A learned potential took the relaxation's first steps, and DFT finished it. No distortion of lower symmetry was looked for, except any that an order of spins or orbitals brings, so the crystal may be unstable against one.", "The values with spin–orbit coupling rest on a further run, with no atom moved and the spins started along c. All the others leave it out. The coupling's change in the states at the Fermi level is from a coarse mesh of k-points, which in our tests left it up to 0.06 per eV per atom off.", "The hull is built from a list of measured and predicted phases of these elements, in the same method. Most of those were relaxed by a learned potential and then loosely by DFT, which in a few left the potential's cell as it was.", "The states at the Fermi level are averaged over about 0.1 eV.", "A label such as Pr1 counts that element's sites, in the structure's order.", "Our list of phases has no other structure of this formula, so none was compared.", "Pr is calculated as trivalent, with its 4f electrons held in the core, so their moment and levels are left out. Its PAW file is pslibrary's, regenerated with an added f projector that was set by agreement with VASP.", "Holding 4f in the core leaves false steps in formation energy from one lanthanide to the next. The energy above the hull mostly cancels these steps. r²SCAN puts the magnetic metals Cr, Fe and Co too low in energy beside many of their compounds, so one that has been made can seem unstable, most of all where that element is among its competing phases. In our tests, the formation energies of CoSb, Co₂P, Zr₂Co, HfCo₂, FeGe, FeSi and Cr₃Si lay about 0.1 to 0.2 eV per atom above measured ones, but those of Pt's alloys with Cr or Fe (CrPt₃, FePt, FePt₃ and Fe₃Pt) lay about as far below. A frozen 4f shell overstates the lanthanides' contraction.", "Its values with spin–orbit coupling are our DFT code's without it, plus the changes that VASP finds in r²SCAN, since our DFT code can't add it with our PAW files that hold 4f electrons in the core.", "r²SCAN can give a metal moments that are too large, or that the real one lacks, and can choose the wrong order."], "caution": "Some of these results are doubtful; see the notes after them.", "values": {"formation_energy_eV_per_atom": -0.029, "energy_above_hull_meV_per_atom": 34, "band_gap_eV": 0.0, "states_at_fermi_level_per_eV_per_atom": 0.77, "unenhanced_sommerfeld_coefficient_mJ_per_K2_per_mol_of_atoms": 1.81, "density_g_per_cm3": 7.52, "volume_Å3_per_atom": 19.56, "magnetic_order_without_4f_moments": "ferromagnetic", "kind_of_order_is_decided_in_this_method": false, "net_moment_without_4f_moments_μB_per_formula_unit": 30.62, "formation_energy_with_spin_orbit_eV_per_atom": -0.031, "band_gap_with_spin_orbit_eV": 0.0, "states_at_fermi_level_with_spin_orbit_per_eV_per_atom": 0.78, "dimensions_of_bonding": 3, "is_polar": false, "nearest_neighbours_Å": {"Fe–Fe": 2.44, "Pr–Fe": 3.08, "Pr–Hg": 3.36}, "neighbours": {"Pr1": "12 Fe (4 at 3.12, 4 at 3.22 and 4 at 3.30 Å), 1 Hg at 3.36 Å and 4 Pr at 3.58 Å", "Pr2": "4 Fe (1 at 3.08, 2 at 3.21 and 1 at 3.44 Å), 2 Hg at 3.39 Å and 6 Pr at 3.58 to 3.97 Å", "Fe1": "12 Fe (4 at 2.44, 4 at 2.46 and 4 at 2.53 Å) [icosahedron]", "Fe2": "10 Fe at 2.44 to 2.63 Å and 2 Pr at 3.12 Å", "Fe3": "7 Fe at 2.53 to 2.63 Å and 5 Pr (2 at 3.21, 2 at 3.30 and 1 at 3.44 Å) [icosahedron]", "Fe4": "9 Fe at 2.46 to 2.73 Å and 3 Pr (1 at 3.08 and 2 at 3.22 Å) [icosahedron]", "Hg": "10 Pr (2 at 3.36 and 8 at 3.39 Å)"}, "lowest_mixture_of_other_formulas": [{"formula": "Fe", "share_of_atoms": 0.65}, {"formula": "Pr", "share_of_atoms": 0.188}, {"formula": "Pr9Hg4", "space_group": "I4/m", "share_of_atoms": 0.163, "formation_energy_eV_per_atom": -0.387, "structure_is_by_analogy": true}], "energy_above_that_mixture_meV_per_atom": 34}, "structure": {"cell": {"a": 8.124, "c": 23.705}, "sites": [["Pr", "8f", 0, 0, 0.1082], ["Pr", "16l", 0.1614, 0.6614, 0.1872], ["Fe", "4d", 0, 0.5, 0], ["Fe", "16k", 0.0674, 0.2078, 0], ["Fe", "16l", 0.1136, 0.6136, 0.4088], ["Fe", "16l", 0.1778, 0.6778, 0.0576], ["Hg", "4a", 0, 0, 0.25]], "relaxed_in": "r²SCAN", "before_relaxation": {"source": "a calculated one from the Materials Project", "space_group": "I4/mcm", "cell": {"a": 8.071, "c": 23.297}, "sites": [["Pr", "8f", 0, 0, 0.1055], ["Pr", "16l", 0.1627, 0.6627, 0.1859], ["Fe", "4d", 0, 0.5, 0], ["Fe", "16k", 0.0666, 0.2109, 0], ["Fe", "16l", 0.1132, 0.6132, 0.406], ["Fe", "16l", 0.1784, 0.6784, 0.0586], ["Hg", "4a", 0, 0, 0.25]]}}, "notes_on_the_results": {"notes": ["Another state ties with parallel spins, which are shown by convention.", "The formation energy is relative to double hcp Pr, ferromagnetic bcc Fe and solid Hg.", "The relaxed crystal is itself among the listed phases, one from the Materials Project, and the Materials Project or the COD lists a sample in its space group.", "The magnetic order is undecided, since the lowest states are too close to rank with confidence."]}, "run_times": {"relaxation_and_ground_state": ["The learned potential PET-OMat, first guess at the structure, which DFT may not use (40 atoms): 10 s on 4 vCPUs (Intel Xeon).", "Our DFT code, r²SCAN single point (40 atoms, 16 k-points, spin-polarised): 6.2 min on 4 vCPUs (Intel Xeon).", "Our DFT code, r²SCAN single point, 2 runs (spin-polarised, light settings): 2.4 min (40 atoms, 75 k-points) and 4.2 min (80 atoms, 32 k-points) on 16 vCPUs.", "Our DFT code, r²SCAN relaxation, 3 runs (spin-polarised): from 2.7 min (40 atoms, 75 k-points, 7 steps) to 4.2 min (40 atoms, 75 k-points, 9 steps) on 16 vCPUs (Intel Xeon), summing to 11 min.", "Our DFT code, r²SCAN single point, 37 runs: from 19 s (40 atoms, 75 k-points, light settings) to 5.7 min (80 atoms, 72 k-points, spin-polarised) on 16 vCPUs, summing to 61 min.", "Our DFT code, r²SCAN single point with band energies (40 atoms, 144 k-points, bands at 34 k-points, spin-polarised): 78 s on 16 vCPUs (AMD EPYC)."]}}